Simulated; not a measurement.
{"fragment": "Co(tmeda)Cl2", "formula": "CoC6H16N2Cl2", "covered_by": "Co*, 9 in the cell, or 6.1 a nm²", "abbreviations": {"tmeda": "tetramethylethylenediamine, C6H16N2"}, "face": "CoSi₂(111)", "about": "Part of a network of reactions for the thermal atomic layer deposition of CoSi2 on itself. The slab was cut from the crystal at rev-vdW-DF2's lattice (a = 5.349 Å), and is 10.7 Å thick, with its lowest 50% of atoms held and Si outermost. In rev-vdW-DF2 it had the lowest surface energy of 18 endings of 9 low-index faces that aren't polar, each in its smallest cell, at chemical potentials midway between those of the film's equilibria with its two neighbouring solids. In rev-vdW-DF2's tests of this slab with Cl, CO and an adatom, a finer k-mesh than the energies' moved an energy of adsorption by up to 0.02 eV (1.6%), a wider cell (where the site was the same) by 0.01 eV (1.2%), and more held layers by 0.09 eV (7.5%), where the percentages are of those energies' mean size.", "method": "Plane-wave PAW DFT in our DFT code. rev-vdW-DF2 made the structures and vibrations, from starts that learned potentials proposed, and r²SCAN+rVV10, optB88-vdW and RPBE are single points on those structures. optB88-vdW is close kin to rev-vdW-DF2, so their agreement shows little. RPBE has no dispersion, so it binds large fragments too weakly, to the slab and to each other. A star marks what is adsorbed. Energies are electronic, with no zero-point energy unless they say so. PET-MAD ran with D3 dispersion. The slab is Co48Si96, with its lowest 72 atoms held, in a cell of 1.49 nm² by 30 Å, with a dipole correction. Its k-mesh is 2×2 shifted for structures and 3×3 shifted for energies, which are extrapolated from a Gaussian smearing of 0.2 eV. Each energy had a search for lower electronic states. rev-vdW-DF2's also tested for a magnet, and the other methods have spin only where it found one. But r²SCAN+rVV10, which favours magnets, was tried with spin on this layer in any case. In a bond or a structure the slab's atoms are marked (s) and the layer's (l), and z is from the slab's highest atom under the layer alone. Atoms count as bonded within 1.22 times the sum of their covalent radii plus 0.1 Å, and hollows of different stacking aren't told apart. Wavenumbers are with the slab held still, so by the reduced mass the stretch of a bond to one of its atoms is too low, by up to about half where that atom is much the lighter. The layer is held still too, so the stretch of a heavy atom's bond to one of its light atoms can be several times too low. The layer serves as the surface. Its atoms stay near their places in the lowest arrangement found in which all touch the slab, and none of the slab's moves by over about 1.8 Å. Each energy is taken against that layer alone. Whatever the equation names is added to the whole layer. Whether such a layer would form, or last at a process's temperature, isn't tested here.", "the_layer_alone_in_rev-vdW-DF2": {"copies_by_their_bonds": {"Co to 3 Co and 4 Si": 9}}, "known_errors": ["Against 9 binding energies of H, O and small molecules on Ru, Rh and Ir, derived from measurements, the mean absolute error was 0.33 eV (29% of the mean size) in rev-vdW-DF2, 0.49 (43%) in r²SCAN+rVV10, 0.33 (29%) in optB88-vdW and 0.29 (25%) in RPBE. In rev-vdW-DF2, all of them were too strong. RPBE's error is mostly that of NH₃ and two alkanes, which it binds too weakly or not at all. In rev-vdW-DF2, 7 differences between them of over 0.2 eV (0.61 on average) were 25% off, and 100% had the right sign. So rev-vdW-DF2 missed our pass mark (0.2 eV and 25%, with differences under 50% off and 85% right in sign). Trends between faces are barely tested. No measured case had a halogen, a precursor or a large ligand, or was on Mo or a compound.", "In all 26 whole reactions that were checked against tabulated enthalpies (of metal halides, carbonyls and RuO₄), all four methods put the way from the gaseous precursor to the film too far uphill, by a mean 1.6 to 1.9 eV a molecule (47% to 57% of the mean size). Their spread doesn't show this error, and how it's shared among the steps is unknown.", "That check is of clean faces. Among spectators only two values were checked, water's binding among O on Ru and CO's barrier to burning among O on Rh (with 0.44 of a layer, against the measured 0.5), and the mean absolute error was 0.18 eV (20% of the mean size) in rev-vdW-DF2, 0.33 (37%) in r²SCAN+rVV10, 0.18 (21%) in optB88-vdW and 0.27 (30%) in RPBE. These are too few for a pass.", "A lower arrangement may exist. A fragment that is no step's reactant has seldom had such a start.", "Of 161 random states and tops on covered faces, a search twice as long from another seed found one lower by over 0.1 eV for 29 (18%), by 1.12 eV at most, and only a higher one for 25. It found one for 1 of the 2 that had none.", "In 14 random cases with no spin in the narrower cells, VASP's r²SCAN+rVV10 gave the saddles' heights over their two ends within 0.008 eV of this program's on average (1.0% of their mean size), and 0.04 eV at worst."], "search": "The learned potential PET-MAD relaxed 112 starts, and then 96 changes to the lowest. The starts brought the free molecule down onto the layer, and as that could bond its centre to the surface, 72 more were docked. Another learned potential relaxed the lowest again, with more starts. DFT relaxed 4 of the proposed structures.", "reaction": "Co(tmeda)Cl2(g) → Co(tmeda)Cl2*", "its_energy_eV": {"covered": {"rev-vdW-DF2": -2.59, "r²SCAN+rVV10": -2.55, "optB88-vdW": -2.63, "RPBE": -0.46, "range": "2.17 eV, 105% of their mean size (0.08 eV without RPBE)", "signs": "agree"}}, "in_rev-vdW-DF2": {"bonded": "Co to 2 Co and 1 Si; Cl to 2 Co and 1 Si; Cl to 1 Co", "bonds_to_the_slab_Å": {"Co1–Si(s)": [2.36], "Co1–Co(l)": [2.57, 2.62], "Cl26–Co(l)": [2.33, 2.44], "Cl26–Si(s)": [2.72], "Cl27–Co(l)": [2.23]}, "own_bonds_Å": {"Co1–N6": 2.25, "C2–N6": 1.48, "N6–C7": 1.47, "N6–C11": 1.48, "C11–C14": 1.51, "Co1–N17": 2.27, "C14–N17": 1.48, "N17–C18": 1.48, "N17–C22": 1.48, "Co1–Cl26": 2.6, "Co1–Cl27": 2.3}, "bader_charge_e": -0.37, "bader_charges_e": {"Co1": 0.59, "C2": 0.29, "N6": -0.94, "C7": 0.29, "C11": 0.31, "C14": 0.31, "N17": -0.94, "C18": 0.29, "C22": 0.29, "Cl26": -0.54, "Cl27": -0.55}, "work_function_eV": {"the_layer_alone": 4.77, "with_it": 3.63}, "moment_of_the_cell_μB": 1.68, "wavenumbers_cm-1": "53 55 66 82 87 99 104 125 138 143 164 172 177 195 209 220 235 241 260 269 279 288 320 370 390 431 445 462 477 587 769 790 924 937 988 993 1007 1028 1056 1075 1083 1106 1140 1166 1193 1223 1223 1264 1272 1335 1367 1375 1389 1402 1412 1412 1419 1423 1427 1429 1438 1445 1447 1457 1461 2863 2874 2881 2886 2891 2898 2919 2982 2998 3000 3007 3025 3041 3043 3051 3066", "structure_Å": "Co1 0.00 0.00 2.14; C2 2.93 -0.83 3.10; H3 3.26 -0.75 2.05; H4 3.01 0.16 3.57; H5 3.60 -1.55 3.62; N6 1.54 -1.30 3.14; C7 1.48 -2.65 2.54; H8 0.45 -3.01 2.47; H9 1.89 -2.61 1.52; H10 2.09 -3.37 3.12; C11 1.11 -1.36 4.55; H12 1.36 -0.39 5.01; H13 1.69 -2.14 5.09; C14 -0.36 -1.65 4.66; H15 -0.66 -1.74 5.72; H16 -0.61 -2.60 4.17; N17 -1.15 -0.58 4.00; C18 -1.22 0.59 4.90; H19 -0.22 1.01 5.06; H20 -1.66 0.29 5.88; H21 -1.85 1.37 4.45; C22 -2.53 -1.09 3.78; H23 -3.15 -0.32 3.33; H24 -2.49 -1.96 3.10; H25 -2.98 -1.40 4.75; Cl26 -2.05 1.60 1.93; Cl27 1.21 1.91 2.59; Si(s) 0.35 -0.52 -0.14; Co(l) -1.85 -0.27 0.37; Co(l) 1.31 1.45 0.40; Si(s) -3.04 1.46 -0.60; Co(l) -1.88 3.23 0.28"}, "notes": ["So that value says nothing of the layer's effect, and isn't given."], "doubts": ["Some of these results are doubtful; see the notes after them."], "notes_on_the_results": {"doubts": ["In rev-vdW-DF2 1 of 4 starts of Co(tmeda)Cl2* didn't stay as they were. The lowest of those became Co(tmeda)* + 2 Cl*, 0.61 eV below the given state, which may be short-lived.", "The layer alone has a moment in r²SCAN+rVV10 that differs from rev-vdW-DF2's by over 2 μB, so that energy may include the slab's own magnetism."]}, "run_times": ["a search for a fragment's layers with the learned potential PET-MAD (179 atoms): 6,278 s on 16 vCPUs (AMD EPYC).", "anneals by molecular dynamics, and relaxations with a learned potential, and not DFT (153 atoms): 101 s on one shared H100.", "relaxations with a learned potential, and not DFT, 2 runs (153 to 180 atoms): 1 to 36 s each on one shared H100.", "rev-vdW-DF2 relaxation of a slab in our DFT code, 8 runs (153 to 180 atoms): 255 to 2,730 s each on 16 vCPUs (AMD EPYC, Intel Xeon).", "rev-vdW-DF2 single point on a slab in our DFT code, with a search for lower electronic states, 3 runs (153 atoms): 82 to 1,539 s each on 16 vCPUs (AMD EPYC, Intel Xeon).", "a search for a fragment's poses with the learned potential PET-MAD (180 atoms): 2,507 s on 16 vCPUs (Intel Xeon).", "r²SCAN+rVV10 single point on a slab in our DFT code, with a search for lower electronic states (153 atoms): 297 s on 16 vCPUs (AMD EPYC).", "optB88-vdW single point on a slab in our DFT code, with a search for lower electronic states (153 atoms): 361 s on 16 vCPUs (Intel Xeon).", "RPBE single point on a slab in our DFT code, with a search for lower electronic states (153 atoms): 279 s on 16 vCPUs (Intel Xeon).", "r²SCAN+rVV10 single point on a slab in our DFT code, with a search for lower electronic states, 2 runs (153 to 180 atoms): 686 to 2,490 s each on 32 vCPUs (AMD EPYC).", "rev-vdW-DF2 single point on a slab in our DFT code, with a search for lower electronic states (180 atoms): 410 s on 32 vCPUs (AMD EPYC).", "rev-vdW-DF2 force constants of an adsorbate by finite differences in our DFT code, 5 runs (180 atoms): 1,361 to 5,324 s each on 16 vCPUs (AMD EPYC, Intel Xeon).", "optB88-vdW single point on a slab in our DFT code, with a search for lower electronic states (180 atoms): 567 s on 32 vCPUs (Intel Xeon).", "RPBE single point on a slab in our DFT code, with a search for lower electronic states (180 atoms): 744 s on 32 vCPUs (Intel Xeon)."]}